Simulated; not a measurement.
{"formula": "NaZnAs", "space_group": "P4/nmm", "property": "electric field gradients and quadrupole couplings", "method": {"name": "r²SCAN", "program": "dft", "known_error": "In our tests on 74 crystals, 83 quadrupole couplings of various elements lay typically 10% from the measured ones, and within 25% four times in five, though small ones can be far off."}, "notes": ["The gradients are for atoms at rest. Vzz is the tensor's principal value of largest size. A coupling is the size of eQVzz/h, for the isotope's tabulated quadrupole moment Q (Stone, IAEA, INDC(NDS)-0833, 2021)."], "values": {"sites": {"Na": {"Vzz_1e21_V_per_m2": 0.01, "asymmetry": 0.0, "isotope": "23Na", "quadrupole_coupling_size_MHz": 0.024, "highest_NQR_line_MHz": 0.012}, "Zn": {"Vzz_1e21_V_per_m2": -0.92, "asymmetry": 0.0, "isotope": "67Zn", "quadrupole_coupling_size_MHz": 2.71, "highest_NQR_line_MHz": 0.813}, "As": {"Vzz_1e21_V_per_m2": 0.93, "asymmetry": 0.0, "Vzz_axis": "along c", "isotope": "75As", "quadrupole_coupling_size_MHz": 6.99, "highest_NQR_line_MHz": 3.5}}}, "structure": {"origin_choice": 2, "cell": {"a": 4.141, "c": 7.053}, "sites": [["Na", "2c", 0.25, 0.25, 0.3512], ["Zn", "2a", 0.75, 0.25, 0], ["As", "2c", 0.25, 0.25, 0.7829]], "relaxed_in": "r²SCAN", "starting_structure": "a calculated one from the Materials Project"}, "ground_state": {"method": "r²SCAN", "program": "dft", "energy_above_hull_meV_per_atom": 0, "magnetic_order": "none"}, "notes_on_the_results": {"notes": ["By Löwdin's projections, As's p orbital along the axis of Vzz holds 1.58 electrons, and the two across it 1.57 each on average. These counts move charge from anions to cations, so they compare only between sites with like neighbours, and to about 0.03 electron. In our tests an imbalance of under 0.2 electron followed the gradient poorly.", "The remaining notes are on the crystal's structure and ground state.", "At its size, the gap in r²SCAN is typically 20 to 40% too narrow, by our tests, and can be under half the real one."]}, "run_times": {"this_property": ["r²SCAN single point with electric field gradients (6 atoms, 300 k-points): 6 s on 4 vCPUs (AMD EPYC).", "r²SCAN single point (6 atoms, 300 k-points): 8 s on 4 vCPUs (AMD EPYC).", "Together these used 56 vCPU-seconds."]}}